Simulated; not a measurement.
{"material": "NiAl(110) on TaN-ended TaN(0001) (ε-TaN structure)", "family": "metal films on conducting carbides and nitrides", "design": {"metal": "NiAl(110)", "substrate": "epsilon-TaN(0001):TaN"}, "interface": "NiAl(110) on TaN-ended TaN(0001) (ε-TaN structure)", "metal_structure": "caesium chloride", "model": "A clean film on a clean face, at 0 K. It is strained to a common cell with at least six of its atoms to a layer, and never to a smaller one or a multiple of that, even where the two lattices match, so it usually meets the face at many different sites. The work of adhesion is the work to part them, or twice the metal's surface energy if that is less. The contact angle follows from it by the Young–Dupré equation.", "method": "r²SCAN+rVV10 with PAW at 450 eV, in the DFT code. The learned potential PET-MAD searched for the face's reconstruction and the film's placing, and DFT relaxed the lowest that it found, with the ceramic's lower half held and the film's outer layers rigid. There is no dipole correction. Each material's crystal and surface energy, and an insulator's band edges, were calculated once beforehand, and aren't among this design's timed runs.", "check_against_measurements": {"summary": "The work of adhesion was compared with published wetting, mostly read at second hand (Samsonov 1980, Xiao 1996, Nicholas 1998, Frage 2002, and others). Nearly all is of liquid drops, whose works were divided by 0.78, the median ratio of the liquids' measured tensions to the calculated surface energies. Only six pairs on these crystals were scored, too few for a verdict. Changes between Ag, Cu, Co and Ni on TiN were 0.89 J/m² off, against 1.68 for predicting none. The one change of substrate was 2.7 J/m² off, against a single doubtful angle for Co on ZrN, so the least change is supported only for a change of metal. On TiN and TiC, Ag, Cu, Co and Sn came out 0.5 to 1.2 J/m² too high. Pairs that reacted in the laboratory or were disputed were left out, though some are allowed here, such as Co on TiC. The angle was not scored, and the height is unchecked. Those six are all on the rock salt structure. Two that were found later, Cu on Mo₂C and Ag on Ti₂SnC, were missed by 0.1 and 0.2 J/m². The second was calculated to wet fully, so its value is just twice silver's surface energy. The other structures are unchecked, as are films of Sb, Bi and compounds.", "properties": {"work of adhesion": {"bar": "missed, with an error in a change of 1.30 J/m² where at most 0.45 was allowed, on 4 independent changes where 8 were needed", "least_change_taken_as_resolved": "1.5 J/m²"}}}, "warnings": ["This face's ending names its highest atoms, or an ionic crystal's highest cation, which needn't make up its whole outer plane.", "The film is perfectly ordered, and none of its elements is let gather at a face. Its contact angle is only formal."], "caution": "Some of these results are doubtful; see the notes after them.", "work_of_adhesion_J_per_m2": 2.44, "work_to_part_J_per_m2": 2.44, "work_to_part_before_sides_relax_J_per_m2": 3.57, "work_to_part_by_PET_MAD_J_per_m2": 1.8, "given_back_as_sides_relax_J_per_m2": {"film": 0.67, "ceramic": 0.47}, "contact_angle_degrees": 77, "metal_surface_energy_J_per_m2": 2.0, "ceramic_surface_energy_mean_of_both_faces_J_per_m2": 3.96, "first_layer_above_highest_ceramic_atom_angstrom": 2.01, "first_layer_to_nearest_ceramic_atom": {"Al–Ta": {"least_angstrom": 2.58, "mean_angstrom": 2.98, "film_atoms": 8, "film_atoms_near_the_least": 2, "near_means_within_angstrom": 0.35}, "Al–N": {"least_angstrom": 1.89, "mean_angstrom": 2.09, "film_atoms": 8, "film_atoms_near_the_least": 7, "near_means_within_angstrom": 0.35}, "Ni–Ta": {"least_angstrom": 2.44, "mean_angstrom": 2.87, "film_atoms": 8, "film_atoms_near_the_least": 3, "near_means_within_angstrom": 0.35}, "Ni–N": {"least_angstrom": 1.94, "mean_angstrom": 2.39, "film_atoms": 8, "film_atoms_near_the_least": 5, "near_means_within_angstrom": 0.35}}, "in_the_top_angstrom_of_a_cell_of_the_bare_face": "1 Ta and 3 N", "area_angstrom2": 93.3, "film_principal_strains": [0.0699, -0.0561], "angle_as_laid_between_film_shortest_in_plane_bond_and_face_shortest_repeat_degrees": 0.0, "k_mesh": [5, 2, 1], "crystals": ["TaN is indexed in P-62m, with a = 5.189 Å, c = 2.904 Å, as DFT relaxed it. It started from the Crystallography Open Database's entry 2106407, which PET-MAD relaxed first.", "NiAl is indexed in Pm-3m, with a = 2.857 Å, as DFT relaxed it. It started from the Crystallography Open Database's entry 9008802, which PET-MAD relaxed first."], "structure_relaxed_by_PET_MAD": {"cell_angstrom": [[5.189, 0.0, 0.0], [0.0, 17.975, 0.0], [0.0, 0.0, 26.336]], "elements": ["Ta", "Ta", "Ta", "Ta", "N", "N", "N", "N", "N", "N", "N", "N", "N", "N", "N", "N", "Ta", "Ta", "Ta", "Ta", "Ta", "Ta", "Ta", "Ta", "Ta", "Ta", "Ta", "Ta", "N", "N", "N", "N", "N", "N", "N", "N", "N", "N", "N", "N", "Ta", "Ta", "Ta", "Ta", "Ta", "Ta", "Ta", "Ta", "Ta", "Ta", "Ta", "Ta", "N", "N", "N", "N", "N", "N", "N", "N", "N", "N", "N", "N", "Ta", "Ta", "Ta", "Ta", "Ta", "Ta", "Ta", "Ta", "Al", "Al", "Al", "Al", "Al", "Al", "Al", "Al", "Ni", "Ni", "Ni", "Ni", "Ni", "Ni", "Ni", "Ni", "Al", "Al", "Al", "Al", "Al", "Al", "Al", "Al", "Ni", "Ni", "Ni", "Ni", "Ni", "Ni", "Ni", "Ni", "Al", "Al", "Al", "Al", "Al", "Al", "Al", "Al", "Ni", "Ni", "Ni", "Ni", "Ni", "Ni", "Ni", "Ni", "Al", "Al", "Al", "Al", "Al", "Al", "Al", "Al", "Ni", "Ni", "Ni", "Ni", "Ni", "Ni", "Ni", "Ni"], "positions_angstrom": [[5.174, 8.993, 12.705], [2.44, 13.424, 12.698], [5.173, 0.01, 12.678], [2.725, 4.521, 12.698], [1.996, 8.942, 12.683], [4.43, 13.474, 12.66], [1.986, 0.026, 12.698], [4.72, 4.508, 12.578], [1.675, 6.19, 12.678], [4.108, 10.694, 12.701], [1.577, 15.22, 12.648], [4.241, 1.77, 12.636], [4.245, 7.234, 12.684], [1.464, 11.659, 12.673], [4.189, 16.246, 12.685], [1.661, 2.83, 12.621], [5.256, 6.01, 11.29], [2.556, 10.458, 11.324], [5.152, 14.975, 11.327], [2.625, 1.498, 11.308], [2.625, 7.474, 11.322], [5.103, 11.966, 11.326], [2.588, 16.492, 11.328], [5.234, 2.994, 11.27], [-0.001, 8.998, 9.788], [2.557, 13.47, 9.782], [0.007, -0.009, 9.788], [2.622, 4.498, 9.762], [2.018, 8.975, 9.814], [4.575, 13.483, 9.82], [2.03, 0.005, 9.813], [4.64, 4.501, 9.799], [1.613, 6.242, 9.798], [4.152, 10.737, 9.807], [1.574, 15.232, 9.823], [4.193, 1.744, 9.8], [4.199, 7.246, 9.811], [1.551, 11.716, 9.82], [4.169, 16.221, 9.815], [1.611, 2.752, 9.799], [0.0, 5.992, 8.369], [2.594, 10.486, 8.369], [0.0, 14.979, 8.369], [2.594, 1.498, 8.369], [2.594, 7.49, 8.369], [0.0, 11.984, 8.369], [2.594, 16.477, 8.369], [0.0, 2.996, 8.369], [5.189, 8.988, 6.877], [2.594, 13.482, 6.877], [5.189, 0.001, 6.877], [2.594, 4.494, 6.877], [2.028, 8.988, 6.921], [4.623, 13.482, 6.921], [2.028, 0.001, 6.921], [4.623, 4.495, 6.921], [1.58, 6.251, 6.923], [4.174, 10.745, 6.923], [1.58, 15.239, 6.923], [4.174, 1.757, 6.923], [4.174, 7.231, 6.92], [1.58, 11.725, 6.92], [4.174, 16.219, 6.92], [1.58, 2.737, 6.92], [0.0, 5.993, 5.5], [2.595, 10.487, 5.5], [0.0, 14.981, 5.5], [2.595, 1.499, 5.5], [2.592, 7.49, 5.5], [5.187, 11.984, 5.5], [2.592, 16.478, 5.5], [5.187, 2.997, 5.5], [5.193, 17.997, 15.217], [6.805, 15.721, 14.51], [5.39, 22.332, 14.346], [7.022, 20.249, 14.458], [4.233, 24.74, 14.598], [6.258, 29.238, 14.535], [7.624, 26.839, 14.597], [9.687, 31.449, 14.6], [7.7, 17.982, 14.789], [4.159, 15.928, 14.642], [8.345, 22.297, 15.071], [4.305, 20.035, 14.539], [6.805, 24.326, 14.698], [8.918, 29.07, 14.708], [5.166, 26.994, 15.102], [7.015, 31.423, 15.099], [6.83, 19.026, 16.904], [8.716, 16.789, 16.825], [7.922, 23.6, 16.876], [4.839, 21.202, 16.722], [6.156, 25.698, 16.788], [7.782, 30.171, 16.807], [9.405, 28.066, 16.898], [5.517, 32.539, 16.786], [6.251, 16.747, 16.854], [8.207, 32.54, 16.834], [7.383, 21.25, 16.949], [9.275, 19.045, 16.942], [5.262, 23.511, 16.639], [6.857, 27.997, 16.764], [8.7, 25.815, 16.735], [5.21, 30.204, 16.636], [5.195, 17.907, 18.815], [7.14, 15.66, 18.815], [6.492, 22.401, 18.815], [8.438, 20.154, 18.815], [4.546, 24.648, 18.815], [5.843, 29.142, 18.815], [7.789, 26.895, 18.815], [9.086, 31.388, 18.815], [7.789, 17.907, 18.815], [4.546, 15.66, 18.815], [9.086, 22.401, 18.815], [5.843, 20.154, 18.815], [7.141, 24.648, 18.815], [8.438, 29.142, 18.815], [5.195, 26.895, 18.815], [6.492, 31.388, 18.815], [6.816, 19.03, 20.836], [8.762, 16.784, 20.836], [8.114, 23.524, 20.836], [4.87, 21.277, 20.836], [6.168, 25.771, 20.836], [7.465, 30.265, 20.836], [9.411, 28.018, 20.836], [5.519, 32.512, 20.836], [6.168, 16.784, 20.836], [8.114, 32.512, 20.836], [7.465, 21.277, 20.836], [9.411, 19.03, 20.836], [5.519, 23.524, 20.836], [6.816, 28.018, 20.836], [8.762, 25.771, 20.836], [4.87, 30.265, 20.836]]}, "structure_relaxed_by_DFT": {"cell_angstrom": [[5.189, 0.0, 0.0], [0.0, 17.975, 0.0], [0.0, 0.0, 26.336]], "elements": ["Ta", "Ta", "Ta", "Ta", "N", "N", "N", "N", "N", "N", "N", "N", "N", "N", "N", "N", "Ta", "Ta", "Ta", "Ta", "Ta", "Ta", "Ta", "Ta", "Ta", "Ta", "Ta", "Ta", "N", "N", "N", "N", "N", "N", "N", "N", "N", "N", "N", "N", "Ta", "Ta", "Ta", "Ta", "Ta", "Ta", "Ta", "Ta", "Ta", "Ta", "Ta", "Ta", "N", "N", "N", "N", "N", "N", "N", "N", "N", "N", "N", "N", "Ta", "Ta", "Ta", "Ta", "Ta", "Ta", "Ta", "Ta", "Al", "Al", "Al", "Al", "Al", "Al", "Al", "Al", "Ni", "Ni", "Ni", "Ni", "Ni", "Ni", "Ni", "Ni", "Al", "Al", "Al", "Al", "Al", "Al", "Al", "Al", "Ni", "Ni", "Ni", "Ni", "Ni", "Ni", "Ni", "Ni", "Al", "Al", "Al", "Al", "Al", "Al", "Al", "Al", "Ni", "Ni", "Ni", "Ni", "Ni", "Ni", "Ni", "Ni", "Al", "Al", "Al", "Al", "Al", "Al", "Al", "Al", "Ni", "Ni", "Ni", "Ni", "Ni", "Ni", "Ni", "Ni"], "positions_angstrom": [[5.173, 8.998, 12.611], [2.478, 13.426, 12.597], [5.184, -0.003, 12.588], [2.713, 4.541, 12.593], [2.01, 8.966, 12.654], [4.483, 13.473, 12.634], [2.001, 0.019, 12.655], [4.72, 4.515, 12.572], [1.651, 6.216, 12.642], [4.122, 10.717, 12.662], [1.564, 15.213, 12.624], [4.244, 1.763, 12.605], [4.22, 7.231, 12.652], [1.481, 11.674, 12.636], [4.182, 16.235, 12.639], [1.647, 2.831, 12.629], [5.24, 6.016, 11.291], [2.558, 10.465, 11.321], [5.161, 14.971, 11.322], [2.627, 1.503, 11.323], [2.617, 7.481, 11.324], [5.118, 11.973, 11.318], [2.588, 16.486, 11.329], [5.236, 2.992, 11.279], [-0.002, 8.993, 9.778], [2.561, 13.471, 9.771], [0.006, -0.006, 9.778], [2.625, 4.5, 9.764], [2.031, 8.982, 9.81], [4.593, 13.481, 9.811], [2.041, 0.003, 9.817], [4.658, 4.498, 9.797], [1.6, 6.255, 9.801], [4.152, 10.748, 9.808], [1.569, 15.244, 9.812], [4.185, 1.76, 9.805], [4.182, 7.231, 9.805], [1.55, 11.706, 9.81], [4.168, 16.21, 9.815], [1.605, 2.74, 9.801], [0.0, 5.992, 8.369], [2.594, 10.486, 8.369], [0.0, 14.979, 8.369], [2.594, 1.498, 8.369], [2.594, 7.49, 8.369], [0.0, 11.984, 8.369], [2.594, 16.477, 8.369], [0.0, 2.996, 8.369], [5.189, 8.988, 6.877], [2.594, 13.482, 6.877], [5.189, 0.001, 6.877], [2.594, 4.494, 6.877], [2.028, 8.988, 6.921], [4.623, 13.482, 6.921], [2.028, 0.001, 6.921], [4.623, 4.495, 6.921], [1.58, 6.251, 6.923], [4.174, 10.745, 6.923], [1.58, 15.239, 6.923], [4.174, 1.757, 6.923], [4.174, 7.231, 6.92], [1.58, 11.725, 6.92], [4.174, 16.219, 6.92], [1.58, 2.737, 6.92], [0.0, 5.993, 5.5], [2.595, 10.487, 5.5], [0.0, 14.981, 5.5], [2.595, 1.499, 5.5], [2.592, 7.49, 5.5], [5.187, 11.984, 5.5], [2.592, 16.478, 5.5], [5.187, 2.997, 5.5], [5.166, 17.982, 15.171], [6.792, 15.709, 14.469], [5.456, 22.334, 14.309], [7.089, 20.251, 14.434], [4.244, 24.746, 14.543], [6.28, 29.235, 14.478], [7.622, 26.833, 14.545], [9.665, 31.426, 14.561], [7.624, 17.952, 14.744], [4.165, 15.921, 14.601], [8.419, 22.31, 15.028], [4.324, 20.03, 14.519], [6.82, 24.351, 14.66], [8.929, 29.046, 14.659], [5.17, 26.988, 15.052], [7.009, 31.429, 15.048], [6.785, 19.038, 16.838], [8.705, 16.805, 16.766], [7.868, 23.614, 16.796], [4.886, 21.21, 16.667], [6.144, 25.699, 16.729], [7.838, 30.175, 16.717], [9.423, 28.073, 16.839], [5.48, 32.55, 16.712], [6.257, 16.742, 16.803], [8.155, 32.568, 16.791], [7.429, 21.25, 16.891], [9.219, 19.078, 16.868], [5.184, 23.531, 16.568], [6.876, 28.004, 16.712], [8.676, 25.827, 16.684], [5.279, 30.2, 16.577], [5.188, 17.922, 18.748], [7.134, 15.675, 18.748], [6.485, 22.416, 18.748], [8.431, 20.169, 18.748], [4.539, 24.662, 18.748], [5.837, 29.156, 18.748], [7.782, 26.909, 18.748], [9.08, 31.403, 18.748], [7.782, 17.922, 18.748], [4.539, 15.675, 18.748], [9.08, 22.416, 18.748], [5.837, 20.169, 18.748], [7.134, 24.662, 18.748], [8.431, 29.156, 18.748], [5.188, 26.909, 18.748], [6.485, 31.403, 18.748], [6.81, 19.045, 20.769], [8.755, 16.798, 20.769], [8.107, 23.539, 20.769], [4.864, 21.292, 20.769], [6.161, 25.786, 20.769], [7.458, 30.28, 20.769], [9.404, 28.033, 20.769], [5.512, 32.527, 20.769], [6.161, 16.798, 20.769], [8.107, 32.526, 20.769], [7.458, 21.292, 20.769], [9.404, 19.045, 20.769], [5.512, 23.539, 20.769], [6.81, 28.033, 20.769], [8.755, 25.786, 20.769], [4.864, 30.28, 20.769]]}, "notes_on_the_results": {"warnings": ["The first layer's atoms have moved sideways against one another by 0.6 Å in rms, so that layer has turned or rearranged under the rest of the film, and the results are for that structure. In PET-MAD this placing takes 1.80 J/m² to part, against a median of 1.79 for all 16."]}, "run_times": ["search of a film's placings with PET-MAD (136 atoms): 102 s on 16 vCPUs (AMD EPYC).", "r²SCAN+rVV10 relaxation of a slab, 5 runs (64 to 136 atoms): 89 to 1,341 s each on 16 vCPUs (AMD EPYC, Intel Xeon)."]}